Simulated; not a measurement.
{"formula": "Mg2Ni3P", "space_group": "P6_3/mmc", "property": "orbital make-up of the electronic states", "method": {"name": "r²SCAN, with Löwdin's projections of the states", "program": "our DFT code", "known_error": "In our tests on 61 crystals, our DFT code and VASP agreed within 0.05 eV on a centre and 1 point on a share nine times in ten, but another choice of orbitals often changes a share by 10 to 60% of itself, and typically moves a centre by 0.1 eV, or by 0.3 for an early metal's d and 0.7 for a metal's p."}, "notes": ["Our DFT code projects the states on free atoms' orbitals, made orthogonal by Löwdin's method, and our own script averages over energy, so counts and shares are approximate.", "A shell's centre is the mean energy of the middle 80% of its filled states, over all its element's atoms, and its marks are the means around their 10% and 90% points. Its count includes its share of the bonds, so a formally empty shell has one too.", "Energies are from the Fermi level, and states are counted down to −12 eV, or −17 for P 3p. A shell may have gaps between its marks, so its centre is a mean and needn't be a level. Weight in a distant band can pull a mark far out, and the centre too.", "Densities of states are of both spins, and are converged to about 5%, except beside narrow peaks and in dips. Those at the Fermi level are averaged over about 0.1 eV, so beside a steep edge they take in its tail.", "The rest of the states lies in shells that aren't named, such as most elements' outer s, or in no orbital, as between the atoms. Most metals' empty p shells aren't projected on, so their neighbours' counts and shares take in part of that weight."], "values": {"filled_shells": {"Ni 3d": {"electrons_per_atom": 8.9, "centre_eV": -2.1, "lower_mark_eV": -3.8, "upper_mark_eV": -0.9}, "P 3p": {"electrons_per_atom": 4.1, "centre_eV": -5.21, "lower_mark_eV": -7.3, "upper_mark_eV": -1.3}}, "states_at_the_fermi_level_per_eV_per_atom": 0.58, "mean_states_per_eV_per_atom_in_ranges_from_the_fermi_level": {"−1.5 to 0 eV": 1.05, "−0.3 to 0 eV": 0.51, "0 to 0.3 eV": 0.41, "0 to 1.5 eV": 0.32}, "shares_at_the_fermi_level_percent": {"Ni 3d": 66, "P 3p": 16, "the rest": 18}, "states_at_the_fermi_level_per_eV_per_atom_of_its_element": {"Ni 3d": 0.76, "P 3p": 0.55}}, "structure": {"cell": {"a": 4.914, "c": 7.234}, "sites": [["Mg", "4f", "1/3", "2/3", 0.0615], ["Ni", "6h", 0.8327, 0.6654, 0.25], ["P", "2a", 0, 0, 0]], "relaxed_in": "r²SCAN", "starting_structure": "a calculated one from the Open Quantum Materials Database"}, "ground_state": {"method": "r²SCAN", "program": "our DFT code", "energy_above_hull_meV_per_atom": 0, "magnetic_order": "none"}, "notes_on_the_results": {"notes": ["Within 1.5 eV of the Fermi level the density of states, per eV and atom and averaged over about 0.1 eV, is highest (2.02) at −1.25 eV. Within 1.5 eV of the Fermi level it is lowest (0.16) at the upper end of that range."]}, "run_times": {"this_property": ["Our DFT code, r²SCAN single point with density of states (12 atoms, 320 k-points, 2,304-point k-mesh for the density of states): 15 s on 16 vCPUs (AMD EPYC)."]}}